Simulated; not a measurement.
{"formula": "ZnIn2O4", "space_group": "Fd-3m", "property": "point defect", "of": {"defect": "Cl on O's site"}, "method": {"name": "HSE06 supercell at one k-point, with the atoms held where r²SCAN left them after a search in PBEsol, and corrected for its size", "program": "VASP 6.6.1, with our DFT code for the band gap and the permittivities, and pydefect 0.10.1 for the correction"}, "notes": ["Charges from +1 to −1 were calculated, in a supercell of 84 atoms whose images lie 10.9 Å apart. There, at one mean-value k-point, away from Γ, VASP relaxed ten defect structures with PBEsol, and then, with r²SCAN, the best at each charge that the defect held. A relaxation stops, often at its first step in the second functional, once it is predicted to gain under 4 meV more in the first or 8 meV in the second, and that gain is counted. One that runs out of steps may have up to 50 meV left. The size correction (after Kumagai and Oba) uses a static permittivity of 10.5.", "Only the nearest neighbours are listed, so longer bonds may be left out.", "The remaining notes are on the crystal's structure and ground state.", "The gap of an oxide of Zn, Cd, In or tetravalent Sn in r²SCAN is often half the real one."], "caution": "Some of these results are doubtful; see the notes after them.", "values": {"host_band_gap_eV": 2.95, "stable_charges": [1, 0], "transition_levels": [{"charges": "+1/0", "above_valence_band_eV": 2.92, "below_conduction_band_eV": 0.03, "kind": "shallow donor"}]}, "structure": {"origin_choice": 2, "cell": {"a": 8.925}, "sites": [["Zn", "8a", 0.125, 0.125, 0.125], ["In", "16d", 0.5, 0.5, 0.5], ["O", "32e", 0.256, 0.256, 0.256]], "relaxed_in": "r²SCAN", "starting_structure": "a calculated one from the Materials Project"}, "ground_state": {"method": "r²SCAN", "program": "our DFT code", "energy_above_hull_meV_per_atom": 33, "magnetic_order": "none"}, "notes_on_the_results": {"notes": ["VASP then ran HSE06 on two of the defect's structures and on the perfect cell, with the atoms held. Those are the states that were stable in r²SCAN or might become so, and the hybrid hasn't tested any other charge. The valence-band top is the perfect cell's highest level, moved by r²SCAN's step from its k-point to the true top, and the gap of 3.0 eV is HSE06's by our DFT code.", "As the Fermi level rises through the gap, the defect's charge goes from +1 to 0. (+1/0) is shallow: no deeper state of its electron was found, and a hydrogen-like model with a calculated band mass of 0.22 free-electron masses binds it by roughly 0.027 eV. No negative state was found to be stable in the gap.", "Counting from the valence-band top, the study from r²SCAN's energies, in the same gap, has (+1/0) shallow, about 0.027 eV from the conduction-band bottom by a hydrogen-like model.", "At a charge of +1, it has 1 Zn at 2.38 Å and 3 In at 2.59 Å, where O had 1 Zn at 2.02 Å and 3 In at 2.18 Å, and lies 0.4 Å off the site, and one Zn atom has moved 0.7 Å away from the defect's site.", "In HSE06 some of the charge is in a band at a charge of 0, so that state is left out.", "At a charge of −1 the extra electrons spread widely from each of the search's usual starting structures that settled in PBEsol, whose conduction band lies too low. So four distorted starting structures were relaxed again at a k-point where that band lies 1.06 eV higher. None gave a settled structure with those electrons localised in the gap. A DX centre isn't ruled out.", "These further numbers aren't settled. A state at a charge of 0 isn't counted, since some of the charge is in a band. If it is counted, then by HSE06's own states, at +1 and 0, (+1/0) lies 0.68 eV inside the conduction band. The energy of so spread an electron depends on the cell. At its one k-point, the perfect crystal's lowest empty level lies 0.95 eV above the conduction-band bottom, and the electron gains up to 0.12 eV by exchange with itself.", "A shallow level's depth isn't the hybrid's own, since the model takes its mass and permittivity from the study in r²SCAN. HSE06 often makes so wide a gap too narrow, by a few tenths of an eV or, in the widest, by over 2 eV, so levels may lie further from one edge or both than is given, and one just inside the true gap may be missed.", "The remaining notes are on the crystal's structure and ground state.", "Learned potentials relaxed some other structures of this formula and put them higher, and DFT didn't calculate them, so one may still be lower."], "on_the_method": {"known_error": "Twenty donors' levels were 0.13 eV from measured ones on average, but the eight deeper than 0.1 eV were 0.3 off and the worst 1.2."}}, "run_times": {"this_property": ["Our DFT code, r²SCAN single point (14 atoms, 4×4×4 k-mesh): 4 s on 4 vCPUs (Intel Xeon 6975P-C).", "Our DFT code, HSE06 single point (14 atoms, 4×4×4 k-mesh): 18 s on 16 vCPUs (Intel Xeon).", "Our DFT code, r²SCAN single point with band energies (14 atoms, 5×5×5 k-mesh, bands at 4 k-points): 6 s on 4 vCPUs (Intel Xeon 6975P-C).", "Our DFT code, r²SCAN DFPT Γ-point phonons, permittivity and Born charges with their ground state (14 atoms, 5×5×5 k-mesh, further k-points of its own for the field's response): 2.7 min on 4 vCPUs (AMD EPYC).", "pydefect, finite-size charge corrections, 10 runs: 2 to 3 s each on 4 vCPUs (AMD EPYC), summing to 21 s.", "Its runs, timed or not, include those on the perfect crystal, and the semilocal search for the defect's structures."]}}